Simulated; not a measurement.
{"formula": "Cd(HF)(AsF6)2", "space_group": "P2_1/c", "property": "point defect", "of": {"defect": "F vacancy", "site": ["F", "4e", 0.3452, 0.723, 0.1569]}, "method": {"name": "r²SCAN supercell at one k-point, searched from several starting structures in PBEsol, corrected for its size, and set against HSE06's band edges", "program": "VASP 6.6.1, with our DFT code for the band edges and the permittivity, and pydefect 0.10.1 for the correction", "known_error": "Seven anion vacancies' levels were 0.6 eV from measured ones on average; formation energies were 0.5 eV off for Schottky and Frenkel pairs, nearly all in halides, and a like calculation of neutral oxygen vacancies was 0.8 eV off."}, "notes": ["The remaining notes are on the crystal's structure and ground state.", "The gap of a halide in r²SCAN is typically 25 to 35% too narrow, by our tests."], "caution": "Some of these results are doubtful; see the notes after them.", "values": {"host_band_gap_eV": 6.99, "stable_charges": [1, 0, -1], "transition_levels": [{"charges": "+1/0", "above_valence_band_eV": 4.37, "below_conduction_band_eV": 2.62}, {"charges": "0/-1", "above_valence_band_eV": 4.81, "below_conduction_band_eV": 2.18}], "formation_energy_with_fermi_level_at_valence_band_top_eV": {"+1": -2.94, "0": 1.43, "-1": 6.25}, "formation_energy_with_fermi_level_in_mid_gap_eV": 0.56, "growth_for_these_energies": {"favours_the_defect": "most", "chemical_potentials_from_elements_at_0_K_eV": {"F": -2.33}, "in_equilibrium_with": ["solid AsF₃ from the Materials Project", "solid Cd(AsF₃)(AsF₆)₂ (structure by analogy)", "solid Cd(HF₂)₂ from OQMD"]}, "opposite_growth": {"chemical_potentials_from_elements_at_0_K_eV": {"F": -1.09}, "in_equilibrium_with": ["F₂ gas at 1000 K and 1 bar"], "adds_to_formation_energy_eV": 1.24}, "unpaired_electrons": {"+1": 0, "0": 1, "-1": 0}, "capture_of_a_carrier": {"charge_before": 0, "captures": "hole", "zero_phonon_line_eV": 4.37, "relaxation_energy_eV": 2.72, "mean_phonon_energy_meV": 46, "huang_rhys_factor": 59.5, "classical_barrier_to_nonradiative_capture_eV": 0.25, "emission_peak_if_radiative_eV": 1.64, "emission_width_at_300_K_eV": 0.99}}, "structure": {"cell": {"a": 9.411, "b": 9.345, "c": 10.562, "beta": 104.02}, "sites": [["Cd", "4e", 0.2571, 0.1718, 0.0111], ["As", "4e", 0.0036, 0.6252, 0.2986], ["As", "4e", 0.4919, 0.6667, 0.6766], ["H", "4e", 0.1876, 0.036, 0.5941], ["F", "4e", 0.0476, 0.2249, 0.0756], ["F", "4e", 0.0487, 0.5252, 0.176], ["F", "4e", 0.1054, 0.2588, 0.8166], ["F", "4e", 0.1063, 0.5118, 0.4203], ["F", "4e", 0.1485, 0.0214, 0.2054], ["F", "4e", 0.1502, 0.7341, 0.3126], ["F", "4e", 0.2402, 0.0773, 0.5381], ["F", "4e", 0.3452, 0.723, 0.1569], ["F", "4e", 0.3497, 0.0654, 0.8178], ["F", "4e", 0.3896, 0.5407, 0.5676], ["F", "4e", 0.3954, 0.2069, 0.2201], ["F", "4e", 0.4582, 0.5799, 0.807], ["F", "4e", 0.4621, 0.253, 0.9587]], "relaxed_in": "r²SCAN", "starting_structure": "a measured one from the Crystallography Open Database"}, "ground_state": {"method": "r²SCAN", "program": "our DFT code", "energy_above_hull_meV_per_atom": 0, "magnetic_order": "none"}, "notes_on_the_results": {"notes": ["From another starting structure this defect rearranged the whole cell, so a lower form exists, its energies are upper limits, and its levels may be wrong.", "Charges from +1 to −1 were calculated, in a supercell of 68 atoms whose images lie 9.3 Å apart. There, at one mean-value k-point, away from Γ, VASP relaxed seven defect structures with PBEsol, and then, with r²SCAN, the best at each charge that the defect held. A relaxation stops, often at its first step in the second functional, once it is predicted to gain under 4 meV more in the first or 8 meV in the second, and that gain is counted. One that runs out of steps may have up to 50 meV left. The size correction (after Kumagai and Oba) uses a static permittivity taken as 4.4 to 8.2 by axis. In our DFT code's perturbation theory with r²SCAN a polar vibration is too near zero in frequency to fix the permittivity, and that vibration is taken as real and very soft. Of the 13 sites that F has, only three were calculated.", "Aligned by the mean electrostatic potential, HSE06's valence-band top lies 1.16 eV below r²SCAN's, and its conduction-band bottom 0.47 eV above r²SCAN's, whose gap is 5.35 eV with the supercell's settings. Unless it is said below, a deep level stays put while those edges move, so its depth changes by that edge's shift.", "At a charge of +1, its nearest As (at first 1.70 Å away) moves about 0.35 Å outwards. At a charge of 0, with one unpaired electron and 72% of the atoms' spin on one As and two F, its nearest As (at first 1.70 Å away) moves about 0.05 Å inwards. At a charge of −1, its nearest As (at first 1.70 Å away) moves about 0.25 Å inwards.", "At a charge of 0 the defect can capture a hole from the valence-band top, which frees 4.37 eV. The atoms then move, by 9.7 amu^½ Å in mass-weighted distance, and give 2.72 eV to phonons, so the emission peaks at 1.64 eV. Of that relaxation, 0.63 eV is the correction for the cell's size, mostly for the ions' polarisation beyond it. The motion and its forces are only those within the cell. By the forces that set off that motion, the phonons' mean energy is 46 meV, and so the Huang–Rhys factor is 59. That makes the band 0.83 eV wide at half its height in the cold, and 0.99 eV at 300 K. The two states' parabolas cross 0.25 eV up, which is the classical barrier to capture without light. Any error in HSE06's gap passes into these energies. Stiff modes rule the phonons' mean energy, so the Huang–Rhys factor is a lower bound. The hole is taken from its band's edge, though by this method it first traps itself in this crystal, by 2.25 eV, which would lower the zero-phonon line by as much. In our tests in GaN, this method's emission peaks were 0.15 to 0.9 eV too low.", "It didn't settle on every site, so a lower one may have been missed.", "F₂ and H₂ are taken as no richer than at 1000 K and 1 bar, and all else is at 0 K. With the Fermi level less than 2.94 eV above the valence-band top, or less than 0.74 eV below the conduction-band bottom, its energy is below zero, so it would form until it had pushed the Fermi level back.", "HSE06 often makes so wide a gap too narrow, by a few tenths of an eV or, in the widest, by over 2 eV, so levels may lie further from one edge or both than is given, and one just inside the true gap may be missed. The edges' error also passes into the formation energies of charged states, and of those with a shallow or localised carrier."]}, "run_times": {"this_property": ["Our DFT code, r²SCAN single point (68 atoms, 12 k-points): 10 s on 16 vCPUs (AMD EPYC).", "Our DFT code, HSE06 single point with band energies (68 atoms, 6 k-points, bands at 1 k-point): 4.4 min on 32 vCPUs (Intel Xeon).", "Our DFT code, r²SCAN single point with band energies (68 atoms, 3×3×3 k-mesh, bands at 4 k-points): 13 s on 16 vCPUs (AMD EPYC).", "Our DFT code, r²SCAN DFPT Γ-point phonons, permittivity and Born charges with their ground state (68 atoms, 12 k-points, further k-points of its own for the field's response): 5.4 min on 16 vCPUs (AMD EPYC).", "pydefect, finite-size charge corrections, 8 runs: 2 to 4 s each on 4 vCPUs, summing to 20 s.", "Its runs, timed or not, include those on the perfect crystal, and any on an element, but not those behind its hull of competing phases."]}}